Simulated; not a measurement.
{"formula": "CaWO4", "space_group": "I4_1/a", "property": "barrier to an ion's migration", "of": {"ion": "Ca", "charge": 2, "mechanism": "vacancy", "path": "the easiest"}, "method": {"name": "r²SCAN in a supercell, on paths from nudged elastic bands in the learned potential PET-MAD", "program": "The DFT code, with UPET 0.3.1 and ASE 3.30 for the paths", "known_error": "For doubly charged ions in crystals without moments we have compared only four barriers with measurements, which plain r²SCAN missed by 0.1 to 0.3 eV, three of them too low."}, "notes": ["The barrier is the least energy, above the lowest form of one isolated vacancy, at which the hops that were found join into an endless path. The energy to make the vacancy, its binding to other defects, and zero-point motion are left out.", "The supercell has 96 atoms and repeats every 10.5 Å, with the crystal's lattice held. The vacancy is made by removing Ca²⁺, against a uniform background charge, so no polaron goes with it.", "The potential's own figures and the size corrections come from structures that the learned potential PET-MAD relaxed and DFT didn't. The potential was trained on r²SCAN, and has no notion of charge.", "Each energy has its own size correction, for the strain between the defect and its periodic copies, which the potential finds in a cell of 192 atoms. By a sum over point charges, the charge's interaction with its copies makes the barrier too high by about 0.6 eV divided by the static permittivity, which wasn't calculated.", "The search follows a limited number of forms and hops, and can miss a lower path.", "Fixed settings of the search for hops, unless a run says otherwise: BFGS relaxes the defect's forms to 0.015 eV/Å or for 150 steps, whichever comes first. Each hop is first relaxed halfway along, in up to 5 of the roomiest ways past the atoms in between. Only hops that may bear on a barrier, and a few more, get a band, by one of those ways. Another way gets one only if its middle lies below that band's top, so a lower way can be missed. A band starts with 5 to 9 images between its ends, and has springs of 1 eV/Å² and the improved tangent. FIRE moves it to 0.3 eV/Å or for 25 steps, and then, with its top image climbing and looser limits for the others, to 0.04 eV/Å or for 80 steps. A band that passes a resting place is split there. A top image that hasn't settled is then moved on its own, by BFGS. A hop is given up if its ends relax to other places, if over 0.12 eV/Å is left on its top image, or if an atom jumps over 2.2 Å between images. In a larger cell BFGS relaxes each form and saddle to 0.01 eV/Å or for 110 steps, with a saddle kept from moving along its unstable mode, or along its band if none is found. It counts as lost there if its fastest atom's distance to one of its 4 nearest neighbours changes by over 0.3 Å. Any band still running 120 minutes into the search is stopped, and so is any relaxation at 180 minutes.", "Fixed settings of the denser bands in PET-MAD: up to 12 hops that still have no saddle, and may decide the easiest path or the barrier that was asked for, get such bands from two starts, and keep the lower. Those have 7 to 35 images between their ends, whatever number the run has set, and springs of 5 eV/Å². FIRE moves them whole for up to 250 steps, and only then do their top images climb, by BFGS. They are given up 220 minutes into the search, and in this potential the search's other two limits on time are 180 minutes longer than usual.", "Fixed settings of DFT's correction of a hop: it takes up to 10 quasi-Newton steps, which start from the potential's force constants and move no atom over 0.2 Å. They end once the next is predicted to change the energy by under 0.02 eV, or 0.06 after the last that is allowed, and that change is added. A saddle whose first forces reach 0.15 eV/Å (rms) is also tested by a step off it, if any step is left.", "The values leave out spin–orbit coupling.", "The remaining notes are on the crystal's structure and ground state.", "In a wide-gap oxide of Ti, V, Nb, Ta, Mo or W, the gap in r²SCAN is typically 0 to 15% below the measured edge of absorption, by our tests."], "caution": "Some of these results are doubtful; see the notes after them.", "values": {"barrier_eV": 1.94, "path_crosses_the_crystal": "in all three directions", "hops_calculated_in_DFT": [{"between": "two Ca sites", "length_Å": 3.86, "direction": "along ⟨201⟩", "saddle_above_the_lowest_form_eV": 1.94}], "neighbours_of_the_moving_ion": {"at_the_limiting_saddle": "4 O at 2.10 to 2.40 Å", "nearest_other_atom_there": "O at 3.04 Å", "nearest_O_there_had_they_not_moved": "1.51 to 2.55 Å", "nearest_O_when_it_is_on_its_lattice_site": "8 at 2.44 to 2.47 Å"}, "size_correction_in_the_barrier_eV": -0.09, "by_the_learned_potential_alone": {"barrier_eV": 1.82, "energies_along_the_limiting_hop_without_size_correction_eV": [0.0, 0.3, 0.88, 1.47, 1.91, 1.48, 0.87, 0.31, 0.0], "limiting_hop_bows_by_Å": 0.2}}, "structure": {"origin_choice": 2, "cell": {"a": 5.243, "c": 11.342}, "sites": [["Ca", "4a", 0, 0.25, 0.125], ["W", "4b", 0, 0.25, 0.625], ["O", "16f", 0.1533, 0.0086, 0.711]], "relaxed_in": "r²SCAN", "starting_structure": "a measured one from the Crystallography Open Database"}, "ground_state": {"method": "r²SCAN", "program": "dft", "energy_above_hull_meV_per_atom": 0, "magnetic_order": "none"}, "notes_on_the_results": {"notes": ["On the potential's vacancy and saddle, r²SCAN found forces of 0.10 eV/Å (rms). Relaxing them in r²SCAN moved atoms by up to 0.06 Å. That took 1 step for the vacancy and 1 step for the saddle.", "Of 2 candidate hops, the potential has a finished band for 1. Those with no finished band include one of 5.24 Å along a, whose roughly relaxed middle lies at 2.78 eV.", "In the supercell the potential has 1.91 eV for the saddle that limits its own easiest path, and on the same structures, with no atom moved, a second potential, PET-OMat, has 2.06 eV.", "The remaining notes are on the crystal's structure and ground state.", "An estimate puts this formula's other structure higher. It rests on a stored DFT result in the DFT code's r²SCAN+rVV10, shifted by a fit to the scale of the DFT code's r²SCAN. Only the shift depends on a structure that a learned potential relaxed."]}, "run_times": {"this_property": ["The learned potential PET-MAD, relaxations and nudged elastic bands for a vacancy's hops, then single points of the smaller cell in PET-OMat (95 atoms, at least 1 path, minima and saddles relaxed again with 191 atoms): 2.5 min on 16 vCPUs (Intel Xeon).", "The learned potential PET-MAD, finite-difference Hessian to precondition DFT's steps, 2 runs (95 atoms): 2.8 to 2.9 min each on 4 vCPUs (AMD EPYC).", "r²SCAN single point, 4 runs (95 atoms, 1 k-point, charged cell): 33 to 38 s each on 4 vCPUs (AMD EPYC), summing to 2.4 min.", "Together these used 73 vCPU-minutes."]}}